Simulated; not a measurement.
{"material": "amorphous B₅₆Ca₃₈Al₆ oxide", "nominal_atomic_percent": {"Al": 2.6, "B": 24.24, "Ca": 16.45, "O": 56.71}, "how_its_cells_were_made": "The learned potential PET-MAD-S 1.6 cooled 6 melts of about 98 atoms (starting temperature 2600 to 3300 K) at 71 to 90 K/ps, with its pressure corrected to DFT's, to 45% of their starting temperature, and then to 300 K in a few ps. VASP, in r²SCAN+rVV10 without spin, then relaxed each glass's atoms and volume at 0 K. Springs kept the hot anions from pairing. So fast a quench leaves more disorder than a real glass has, and the composition may really crystallise or unmix.", "cell": "Number 6 of 6. One cell's values scatter about the glass's.", "atoms_in_the_cell": {"Al": 2, "B": 24, "Ca": 16, "O": 55}, "structure": {"method": "A learned potential's quench, last relaxed in r²SCAN+rVV10 by our DFT code.", "cubic_cell_side_angstrom": 10.285, "positions_angstrom": {"Al": [[10.05, 2.99, 3.78], [5.89, 5.29, 0.04]], "B": [[6.52, 8.2, 3.69], [8.74, 5.76, 3.37], [8.83, 9.15, 8.34], [0.32, 4.75, 5.87], [1.99, 5.55, 7.5], [2.64, 8.24, 1.11], [7.02, 8.29, 9.97], [4.96, 2.5, 3.31], [6.21, 0.31, 4.16], [1.63, 3.37, 8.47], [2.39, 2.59, 3.41], [6.77, 6.64, 1.81], [0.89, 9.69, 7.61], [7.71, 3.65, 9.08], [0.0, 1.14, 1.5], [4.56, 2.99, 0.54], [7.71, 6.8, 5.45], [2.62, 4.68, 2.08], [1.65, 6.37, 0.32], [6.27, 5.75, 7.22], [8.1, 0.05, 0.88], [3.94, 8.68, 5.35], [9.69, 7.83, 4.39], [5.22, 0.1, 6.4]], "Ca": [[5.23, 5.61, 4.08], [9.75, 7.99, 1.53], [9.46, 6.2, 8.19], [4.03, 7.95, 8.41], [7.27, 3.15, 2.06], [9.56, 2.27, 7.66], [1.93, 9.98, 3.12], [6.33, 0.97, 8.89], [1.92, 6.51, 4.17], [7.41, 3.59, 5.64], [2.51, 0.82, 9.77], [2.59, 1.25, 6.05], [8.88, 10.24, 5.5], [5.47, 9.84, 1.41], [4.5, 3.85, 7.98], [0.04, 4.05, 0.66]], "O": [[5.85, 5.77, 8.54], [0.74, 4.3, 4.68], [8.17, 8.13, 9.03], [9.47, 0.08, 1.05], [6.27, 0.49, 5.52], [8.94, 2.11, 4.85], [2.5, 2.9, 7.55], [7.66, 9.02, 0.87], [4.47, 1.9, 9.99], [3.35, 9.78, 4.8], [0.35, 6.54, 10.28], [3.2, 5.99, 7.67], [8.1, 6.67, 2.36], [4.38, 4.26, 0.01], [5.65, 4.95, 6.32], [6.57, 7.5, 4.83], [8.97, 4.14, 9.17], [3.76, 7.41, 5.0], [1.35, 4.75, 8.48], [7.96, 5.64, 4.6], [2.16, 9.56, 8.07], [6.9, 3.82, 10.17], [9.96, 6.68, 3.66], [1.3, 0.92, 1.36], [0.52, 0.44, 6.78], [7.42, 6.44, 6.83], [9.69, 2.24, 2.07], [1.77, 7.94, 2.12], [1.97, 5.2, 0.97], [2.11, 3.4, 2.31], [8.84, 7.76, 5.48], [3.33, 5.36, 2.96], [7.27, 1.08, 0.76], [0.96, 2.55, 9.32], [9.12, 4.47, 2.86], [10.26, 9.01, 4.04], [5.92, 7.72, 2.56], [8.31, 0.06, 7.98], [5.89, 3.31, 3.96], [4.87, 2.82, 1.87], [3.63, 2.38, 3.93], [6.71, 6.96, 0.34], [9.57, 4.34, 6.6], [4.85, 9.04, 6.42], [6.97, 9.54, 3.64], [7.29, 2.91, 7.99], [10.16, 8.78, 8.03], [1.14, 5.85, 6.41], [2.67, 7.31, 0.04], [6.14, 5.38, 1.86], [3.34, 9.39, 1.03], [5.53, 1.03, 3.27], [4.71, 1.02, 7.22], [1.35, 1.92, 3.99], [5.88, 8.99, 9.51]]}}, "density": {"method": "The volume that VASP's r²SCAN+rVV10 gave after the learned potential's quench.", "known_error": "It was 4% from the measured density (root mean square) in 45 oxide glasses and dense films.", "g_per_cm3": 2.8}, "thermal_conductivity": {"method": "Calculated by the harmonic theory of Allen and Feldman, in r²SCAN+rVV10 without spin, by our plane-wave PAW DFT code. That relaxed the cell's atoms again at its volume, to 0.003 eV/Å, and found its force constants by perturbation theory, at 500 eV and Γ. They were interpolated to 4×4×4 wavevectors, with the long-ranged forces of the Born charges. A mode's diffusivity sums its couplings to the others by the heat flux, and we gave that sum's delta function a Gaussian's standard deviation of 1.5 meV, which is four spacings of the lower half of the modes. The modes have Bose–Einstein statistics, and the structure is frozen at every temperature. Anharmonicity, the long free paths of sound waves, any electrons' heat and a film's interfaces are left out.", "known_error": "It usually reads low, and it failed its check on films. For about 55 bulk oxide glasses at room temperature, it gave a median 0.8 of the measured value, and 0.65 to 1.1 for eight in ten. About a quarter of those were measured as diffusivities, which we multiplied by our own heat capacities. For 19 oxide and nitride films the median was 0.8 too, but that range was 0.5 to 1.6, and it predicted the changes between one laboratory's films no better than assuming none. In–Zn and In–Ga–Zn oxides read 0.45 to 0.75, and no oxide of Hf or Zr could be checked. Other temperatures are nearly unchecked, and the cold values can be much lower still, as Si₃N₄'s was at 100 K.", "at_300_k_w_per_m_k": 0.796, "along_x_y_and_z_at_300_k_w_per_m_k": [0.736, 0.819, 0.834], "by_temperature_w_per_m_k": {"100 K": 0.457, "150 K": 0.604, "200 K": 0.693, "250 K": 0.753, "300 K": 0.796, "400 K": 0.856, "500 K": 0.894, "600 K": 0.921}}, "dielectric_response": {"method": "Perturbation theory in r²SCAN+rVV10 by our DFT code, on a shifted 2×2×2 mesh, with the ions' part from the harmonic modes at Γ. One soft mode can dominate that part in a cell.", "known_error": "These weren't themselves checked against measurements. In 356 oxide cells both constants were a median 2% above those of a method in VASP, whose static constant erred by about 25% against measured oxides. That one was 1.6 to 1.8 times too high for five of nine films with much La or Zr, and only 0.4 to 0.6 of the four highest measured constants, those of Nb₂O₅, SrTa₂O₆, LaLuO₃ and a bismuth borate.", "electronic_dielectric_constant": 2.78, "static_dielectric_constant": 9.78, "mean_born_charges_e": {"Al": 2.87, "B": 2.17, "Ca": 2.38, "O": -1.75}}, "run_times": ["r²SCAN+rVV10 relaxation, perturbation theory with a field and Allen–Feldman sums in our DFT code (97 atoms): 336 s on 16 vCPUs (AMD EPYC)."]}